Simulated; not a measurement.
{"material": "amorphous SiO₂/largely crystalline HfO₂ with an oxide layer of Tm", "family": "dipole layers between amorphous silica and largely crystalline hafnia", "design": {"dopant": "Tm", "codopant": null, "share": 50}, "added_cations_1e14_per_cm2": {"Tm": 7.26}, "method": "Learned potentials made this structure. NEP89 quenched the two films, and PET-MAD relaxed them, and then, with every mass set to 25 u, melted the middle of the stack at 5000 K, held it at 3200 K for 4.5 ps, cooled it to 1400 K in 9 ps and then to 100 K, and relaxed it. r²SCAN in our DFT code at 500 eV (PAW, Γ point, dipole correction) then relaxed it for up to 12 steps, towards 0.12 eV/Å. Atoms tagged 0 stayed where the potentials put them, and those tagged 2 moved as one body. The undoped stacks' and crystalline oxides' values were calculated beforehand in our DFT code, with the same PAW files. A threshold shift is the vacuum step of a blank, which is the same stack with a layer of HfO₂, less this stack's. The learned potential is poor for open 4f shells, so it melted Lu in place of Tm, and only the DFT relaxation tells the two apart. There Tm is trivalent, with its 4f electrons held in the core, so their levels are left out of the gap.", "check_against_measurements": "This method missed its check: for six elements, differences between mean shifts were 0.32 V off, where 0.25 was allowed and predicting no change gives 0.44. That supports a large change's direction, and not its size. The other quantities are unchecked. No measured shift was compared for Tm.", "limits": "There is no silicon channel, gate metal or fixed charge, and the layer was put at the interface by hand. The potentials have no explicit long-range electrostatics. PET-MAD's energies favour large dipoles more than r²SCAN's do, so it probably exaggerates differences between layers. The slab's free faces can set its gap. The melt's height is fixed by an assumed volume for each oxide, which the added thickness mostly repeats.", "note": "This is one small glass. Its step scatters from glass to glass by 0.6 to 1.2 V, depending on the layer, so only the mean of many is a prediction. A state's shares are as our DFT code divides it among the atoms, and another division would give other shares.", "caution": "Some of these results are doubtful; see the notes after them.", "zero_of_the_shifts": "The blank only adds HfO₂ to HfO₂, which should shift nothing, yet its vacuum step lies 0.26 ± 0.05 V from that of the stack with no layer, for an unknown cause. So the zero of these shifts is unsure by about that much, and those from the blank were mostly more negative than the measured ones.", "threshold_shift_of_all_cells_V": {"mean": -0.266, "standard_error": 0.083, "cells": 126, "mean_from_the_stack_with_no_layer": -0.01}, "r2SCAN": {"vacuum_step_hafnia_less_silica_eV": -0.931, "slab_gap_eV": 4.25, "highest_filled_state_shares": {"O": 0.95, "Si": 0.0, "Hf": 0.04, "Tm": 0.01}, "lowest_empty_state_shares": {"O": 0.4, "Si": 0.0, "Hf": 0.59, "Tm": 0.01}, "threshold_shift_V": -0.729, "largest_force_left_eV_per_angstrom": 0.446, "dopants": {"Tm": {"effective_coordination_number": 5.08, "oxygen_bond_angstrom": 2.208, "share_of_its_oxygens_on_Si": 0.39, "share_of_its_oxygens_on_Hf": 0.64}}, "Si_O_Si_bridges": 43, "oxygens_on_one_Si": 10, "O_O_bonds": 0}, "structure_from_the_learned_potentials": {"cell_angstrom": [10.5, 10.5, 29.0], "elements": "O O O O O O Si O O O O Si O Si O O O O O O Si Si O O O Si O O Si Si O O Si O O O Si Si O O O Si O Si O Si O O O O O Si Si Si O O Si Si O Si O Si O Si O O O Si O O O Si O Hf Hf O O Hf O Hf Hf O O Hf O O Hf O O O O O Hf Hf Hf O O O O O O Hf O Hf O O O Hf O Hf O Hf Hf Hf O O Hf O O O O O O Hf O O O O O O O O Hf O O O Hf Hf O O Hf Hf O O Tm Tm Tm O O O O O Tm Tm O O Tm O O O O Tm O Tm", "tags": "01110010100100101010101110010100001011001011010001100111001001001101110112221122112222222111111122212222122211122111112121111222112112212122211111111111111111111111", "positions_angstrom": [[5.513, 0.102, 5.453], [9.438, 0.544, 9.552], [8.182, 6.77, 12.182], [6.502, 7.184, 10.151], [1.048, 9.253, 6.216], [4.401, 6.578, 8.341], [4.373, 3.589, 9.582], [0.268, 1.223, 5.412], [6.698, 3.504, 12.215], [9.171, 1.807, 7.398], [7.974, 6.078, 5.283], [3.399, 3.158, 15.38], [6.774, 4.021, 6.262], [9.333, 6.546, 8.025], [7.817, 1.376, 11.47], [2.059, 8.61, 8.53], [8.377, 9.045, 10.922], [5.366, 3.629, 8.343], [9.143, 6.762, 9.645], [2.837, 3.448, 8.903], [5.2, 7.659, 9.285], [8.251, 4.642, 6.062], [4.195, 4.933, 10.505], [5.607, 1.039, 12.638], [4.376, 3.137, 16.64], [6.03, 10.327, 8.467], [4.247, 4.987, 6.299], [6.635, 0.122, 9.893], [10.263, 1.562, 8.55], [2.446, 8.332, 10.081], [8.074, 7.434, 7.47], [4.642, 2.486, 6.044], [9.298, 1.867, 5.778], [9.106, 3.44, 5.34], [10.416, 0.558, 12.367], [2.879, 0.58, 5.952], [6.224, 2.116, 11.615], [2.811, 5.499, 11.175], [4.71, 0.629, 7.926], [7.489, 8.835, 5.357], [2.314, 10.408, 13.226], [4.408, 0.924, 6.336], [2.087, 6.776, 10.476], [1.45, 0.28, 11.918], [7.22, 0.104, 7.413], [3.91, 5.8, 14.115], [5.75, 8.758, 8.23], [9.016, 5.047, 7.451], [2.831, 7.26, 6.396], [1.964, 1.592, 10.962], [1.66, 9.434, 10.945], [1.318, 0.357, 6.332], [1.547, 7.996, 7.122], [1.724, 2.967, 10.113], [3.856, 7.823, 18.129], [1.759, 4.239, 11.165], [7.268, 7.373, 6.037], [4.265, 6.544, 6.719], [5.456, 5.347, 14.264], [5.257, 3.793, 6.731], [1.049, 0.831, 7.869], [5.399, 1.284, 14.241], [5.643, 7.14, 6.077], [7.098, 10.354, 5.801], [5.072, 2.412, 10.484], [4.087, 8.364, 10.253], [0.276, 7.023, 7.405], [8.185, 0.111, 10.464], [3.217, 5.973, 12.661], [0.287, 2.855, 9.361], [8.124, 0.929, 5.14], [8.042, 7.428, 10.686], [6.067, 8.699, 16.497], [0.458, 2.022, 23.43], [0.458, 7.276, 23.428], [5.711, 3.175, 23.851], [9.133, 7.236, 20.081], [9.311, 6.45, 16.474], [9.212, 8.426, 23.853], [9.209, 9.862, 22.324], [9.082, 3.281, 18.298], [9.221, 10.097, 20.201], [2.203, 8.424, 23.854], [7.458, 7.278, 23.433], [7.458, 0.772, 21.843], [3.958, 0.772, 21.841], [2.208, 4.611, 22.331], [5.709, 8.426, 23.86], [9.209, 5.984, 23.802], [9.103, 2.133, 20.043], [7.454, 9.833, 18.215], [5.931, 2.064, 19.52], [3.928, 6.321, 19.626], [7.78, 10.395, 16.028], [5.198, 3.653, 18.394], [9.379, 4.757, 19.875], [7.462, 3.498, 22.037], [3.958, 6.024, 21.846], [0.461, 6.015, 21.848], [7.743, 6.823, 17.806], [0.46, 3.489, 22.039], [3.958, 7.274, 23.432], [5.705, 0.734, 23.798], [2.207, 9.859, 22.323], [9.818, 4.458, 16.683], [0.458, 8.739, 22.03], [2.211, 5.982, 23.803], [5.71, 4.615, 22.327], [9.521, 0.898, 15.532], [5.573, 8.943, 18.438], [5.76, 10.132, 20.209], [5.708, 9.863, 22.329], [9.212, 4.613, 22.33], [7.525, 0.86, 19.629], [5.547, 4.867, 20.202], [0.16, 6.994, 17.891], [2.335, 9.149, 18.391], [4.038, 10.345, 18.252], [2.206, 3.171, 23.859], [2.099, 9.653, 16.4], [3.959, 3.497, 22.042], [4.818, 10.499, 14.965], [4.69, 5.539, 17.86], [4.115, 1.1, 19.82], [3.527, 2.793, 19.177], [9.207, 0.732, 23.797], [3.959, 8.746, 22.044], [0.458, 0.765, 21.845], [0.435, 2.198, 18.197], [6.866, 1.567, 14.931], [7.457, 6.025, 21.849], [7.265, 4.271, 18.321], [7.45, 5.957, 19.636], [9.209, 3.174, 23.856], [5.706, 5.984, 23.801], [3.899, 7.214, 14.91], [7.459, 2.028, 23.426], [0.264, 0.926, 19.756], [7.458, 8.746, 22.042], [2.207, 0.729, 23.795], [3.957, 2.024, 23.427], [0.494, 6.245, 19.779], [2.008, 7.666, 19.792], [5.845, 7.373, 19.711], [5.797, 6.656, 16.184], [8.874, 8.011, 13.96], [9.219, 8.637, 18.531], [10.368, 6.401, 14.731], [2.214, 5.114, 20.1], [9.052, 8.622, 16.182], [0.4, 10.032, 18.264], [9.238, 3.628, 13.798], [7.506, 4.969, 13.386], [3.244, 9.287, 14.703], [7.716, 6.492, 15.038], [2.206, 0.015, 20.083], [0.846, 0.929, 16.475], [1.864, 2.576, 15.509], [2.918, 4.687, 14.857], [7.971, 9.855, 14.075], [8.065, 1.636, 17.721], [8.848, 1.451, 13.523], [4.285, 2.492, 14.208], [0.421, 4.312, 14.843]]}, "structure_after_r2SCAN": {"cell_angstrom": [10.5, 10.5, 29.0], "elements": "O O O O O O Si O O O O Si O Si O O O O O O Si Si O O O Si O O Si Si O O Si O O O Si Si O O O Si O Si O Si O O O O O Si Si Si O O Si Si O Si O Si O Si O O O Si O O O Si O Hf Hf O O Hf O Hf Hf O O Hf O O Hf O O O O O Hf Hf Hf O O O O O O Hf O Hf O O O Hf O Hf O Hf Hf Hf O O Hf O O O O O O Hf O O O O O O O O Hf O O O Hf Hf O O Hf Hf O O Tm Tm Tm O O O O O Tm Tm O O Tm O O O O Tm O Tm", "tags": "01110010100100101010101110010100001011001011010001100111001001001101110112221122112222222111111122212222122211122111112121111222112112212122211111111111111111111111", "positions_angstrom": [[5.513, 0.102, 5.453], [9.451, 0.528, 9.545], [8.191, 6.815, 12.137], [6.511, 7.198, 10.126], [1.048, 9.253, 6.216], [4.401, 6.578, 8.341], [4.365, 3.617, 9.569], [0.268, 1.223, 5.412], [6.842, 3.684, 11.989], [9.171, 1.807, 7.398], [7.974, 6.078, 5.283], [3.436, 3.533, 15.31], [6.774, 4.021, 6.262], [9.333, 6.546, 8.025], [7.855, 1.45, 11.385], [2.059, 8.61, 8.53], [8.402, 9.059, 10.932], [5.366, 3.629, 8.343], [9.15, 6.775, 9.633], [2.837, 3.448, 8.903], [5.195, 7.663, 9.28], [8.251, 4.642, 6.062], [4.188, 4.969, 10.474], [5.596, 1.3, 12.592], [4.528, 3.502, 16.472], [6.03, 10.327, 8.467], [4.247, 4.987, 6.299], [6.629, 0.101, 9.898], [10.263, 1.562, 8.55], [2.45, 8.353, 10.086], [8.074, 7.434, 7.47], [4.642, 2.486, 6.044], [9.298, 1.867, 5.778], [9.106, 3.44, 5.34], [10.655, 0.632, 12.523], [2.879, 0.58, 5.952], [6.303, 2.261, 11.516], [2.808, 5.545, 11.139], [4.71, 0.629, 7.926], [7.489, 8.835, 5.357], [2.707, 10.539, 13.15], [4.408, 0.924, 6.336], [2.058, 6.795, 10.422], [1.657, 0.335, 11.96], [7.22, 0.104, 7.413], [3.979, 6.099, 14.024], [5.75, 8.758, 8.23], [9.016, 5.047, 7.451], [2.831, 7.26, 6.396], [2.057, 1.626, 10.94], [1.714, 9.461, 10.986], [1.318, 0.357, 6.332], [1.547, 7.996, 7.122], [1.742, 2.988, 10.113], [3.851, 8.362, 17.91], [1.769, 4.273, 11.156], [7.268, 7.373, 6.037], [4.265, 6.544, 6.719], [5.496, 5.572, 14.186], [5.257, 3.793, 6.731], [1.049, 0.831, 7.869], [5.531, 1.864, 14.111], [5.643, 7.14, 6.077], [7.098, 10.354, 5.801], [5.097, 2.451, 10.431], [4.091, 8.364, 10.249], [0.276, 7.023, 7.405], [8.177, 0.125, 10.446], [3.243, 6.108, 12.586], [0.29, 2.842, 9.385], [8.124, 0.929, 5.14], [8.042, 7.44, 10.652], [5.963, 9.053, 16.221], [0.433, 2.657, 23.206], [0.434, 7.912, 23.204], [5.686, 3.81, 23.628], [9.131, 7.881, 19.844], [9.341, 6.947, 16.283], [9.187, 9.062, 23.629], [9.184, 10.497, 22.1], [9.059, 3.886, 18.154], [9.164, 10.694, 19.93], [2.178, 9.06, 23.63], [7.433, 7.913, 23.209], [7.433, 1.408, 21.62], [3.932, 1.408, 21.617], [2.183, 5.246, 22.107], [5.684, 9.061, 23.637], [9.184, 6.619, 23.578], [9.11, 2.722, 19.858], [7.379, 10.476, 17.859], [5.873, 2.696, 19.56], [3.893, 6.852, 19.399], [7.477, 10.671, 15.595], [5.28, 4.166, 18.236], [9.343, 5.374, 19.69], [7.437, 4.134, 21.813], [3.933, 6.659, 21.622], [0.436, 6.651, 21.625], [7.752, 7.467, 17.603], [0.435, 4.125, 21.815], [3.933, 7.91, 23.209], [5.68, 1.37, 23.574], [2.182, 10.495, 22.099], [9.869, 4.981, 16.526], [0.433, 9.375, 21.806], [2.186, 6.618, 23.579], [5.685, 5.25, 22.103], [9.335, 1.194, 15.374], [5.569, 9.49, 18.218], [5.75, 10.7, 19.96], [5.683, 10.498, 22.105], [9.187, 5.248, 22.106], [7.472, 1.487, 19.404], [5.538, 5.47, 19.988], [0.162, 7.6, 17.671], [2.34, 9.69, 18.186], [4.042, 10.89, 18.027], [2.181, 3.807, 23.635], [2.178, 10.135, 16.177], [3.934, 4.133, 21.818], [5.277, 11.133, 15.134], [4.586, 5.986, 17.668], [4.078, 1.67, 19.597], [3.518, 3.354, 18.929], [9.182, 1.367, 23.573], [3.934, 9.381, 21.82], [0.433, 1.401, 21.621], [0.292, 2.656, 17.89], [7.049, 2.26, 14.542], [7.432, 6.66, 21.625], [7.251, 5.013, 18.062], [7.456, 6.596, 19.437], [9.184, 3.809, 23.632], [5.682, 6.619, 23.577], [4.035, 7.548, 14.729], [7.434, 2.664, 23.202], [0.224, 1.475, 19.521], [7.432, 9.382, 21.818], [2.182, 1.365, 23.571], [3.932, 2.66, 23.203], [0.476, 6.878, 19.566], [2.012, 8.242, 19.602], [5.831, 7.952, 19.48], [5.901, 6.955, 16.084], [8.883, 8.338, 13.692], [9.149, 9.24, 18.226], [10.422, 6.852, 14.561], [2.176, 5.696, 19.888], [8.947, 9.03, 15.846], [0.404, 10.542, 18.028], [9.445, 3.925, 13.667], [7.556, 5.079, 13.383], [3.704, 9.692, 14.801], [7.759, 6.754, 14.886], [2.177, 0.591, 19.857], [0.721, 1.286, 16.222], [1.909, 2.949, 15.42], [2.965, 5.083, 14.864], [7.796, 10.128, 13.725], [7.772, 2.482, 17.664], [8.993, 1.806, 13.367], [4.243, 2.876, 14.054], [0.534, 4.777, 14.74]]}, "notes_on_the_results": {"known_limit": "Where our DFT code holds a lanthanide's 4f shell in the core, it uses pslibrary's PAW files with an added f projector. That projector was set by agreement with VASP, so a repeat in VASP isn't wholly independent. "}, "run_times": ["melt and quench of 2 cells with the learned potential PET-MAD, 64 runs (164 atoms): 2,026 to 4,630 s each on 4 vCPUs (AMD EPYC, Intel Xeon).", "r²SCAN relaxation in our DFT code, 127 runs (164 atoms): 117 to 1,345 s each on 16 vCPUs (AMD EPYC, Intel Xeon).", "HSE06 single point in our DFT code, 4 runs (164 atoms): 503 to 930 s each on 16 vCPUs (AMD EPYC, Intel Xeon)."]}